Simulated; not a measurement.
{"formula": "Sr3Mn2O8", "space_group": "R-3m", "property": "surface energy and band edges", "of": {"face": "(0 1 -1 2)", "termination": "O, with Sr at 0.23 Å, O at 0.48 Å and Mn at 1.19 Å beneath it as cut"}, "method": {"name": "r²SCAN+U (U = 1.7 eV on Mn) on a slab, with HSE06 for the band edges that are marked so", "program": "dft", "known_error": "Magnets with a gap are untested, and on ten faces of other crystals ionisation energies were on average 0.8 eV too low in r²SCAN and 0.4 eV off in HSE06, and up to 1.7 and 1.1 too low. No slab in those tests had a U."}, "notes": ["The slab was started in the crystal's magnetic order, and no other was tried at the face.", "The band edges are the crystal's own, and leave out the face's states in the gap.", "The moments are sizes, for each element's outermost atoms, however deep those lie. Each is within a sphere whose radius is about 0.4 of its atom's shortest bond, so a change in that bond at the face changes the value by that alone.", "In the slab's middle, the orbitals that have a U started from the crystal's own filling. Near its faces they went on from a thinner slab's, which had started from that too. The free atoms were slightly shaken. The outer ions' other fillings weren't searched, and one may lie lower.", "The slab is bare and stoichiometric. A learned potential (PET-OMat) chose its cut and starting positions, from which r²SCAN+U relaxed it, with its middle held. A reconstruction may have been missed.", "The remaining notes are on the crystal's structure and ground state.", "In our tests on oxides, the gap in r²SCAN with a U missed measured ones by 0.5 eV on average, and was about as often too wide as too narrow.", "r²SCAN+U can choose the wrong magnetic order, or give one to a crystal that really has none."], "caution": "Some of these results are doubtful; see the notes after them.", "structure": {"cell": {"a": 5.523, "c": 20.246}, "sites": [["Sr", "3a", 0, 0, 0], ["Sr", "6c", 0, 0, 0.2044], ["Mn", "6c", 0, 0, 0.4062], ["O", "6c", 0, 0, 0.3238], ["O", "18h", 0.1661, 0.8339, 0.5651]], "relaxed_in": "r²SCAN+U (U = 1.7 eV on Mn)", "starting_structure": "a guess, made by putting other elements into another crystal's structure, and relaxing or resizing it with learned potentials", "slab": {"atoms": 130, "thickness_A": 21.6, "surface_cell": {"a": 7.46, "b": 11.05, "gamma": 90.0}}}, "values": {"surface_energy_J_per_m2": 0.77, "ionisation_energy_eV": 5.27, "electron_affinity_eV": 3.03, "ionisation_energy_hse06_eV": 6.27, "electron_affinity_hse06_eV": 2.64, "gap_at_face_eV": 1.84, "filled_surface_states_above_valence_top_eV": 0.39, "tensile_surface_stress_averaged_over_directions_N_per_m": 0.8, "outer_atoms_move_out_from_slab_middle_A": {"O": 0.19}, "moment_within_spheres_of_topmost_atoms_μB": {"Mn": 1.53}, "their_moment_within_spheres_in_the_crystal_μB": {"Mn": 1.52}}, "ground_state": {"method": "r²SCAN+U", "program": "dft", "energy_above_hull_meV_per_atom": 30, "magnetic_order": "antiferromagnetic"}, "notes_on_the_results": {"notes": ["In HSE06 the crystal and the slab may have their open shells in different states, so its band edges are less sure.", "The cut breaks 24.3 Sr–O (2.42 to 2.82 Å) bonds per nm², besides 4.9 Sr–O (3.19 Å) contacts, for the two new faces together."]}, "run_times": {"this_property": ["The learned potential PET-OMat, first guess at the structure, which DFT may not use (26 atoms): 8 s on 4 vCPUs (Intel Xeon).", "The learned potential PET-OMat, screening and relaxations of candidate slabs, 4 runs: from 3.4 min (at most 96 atoms, 1 face) to 11 min (at most 200 atoms, 7 faces) on 16 vCPUs, summing to 29 min.", "r²SCAN+U relaxation in a fixed cell, 9 runs (spin-polarised): from 31 s (26 atoms, 32 k-points, 5 steps) to 5.3 min (130 atoms, 6 k-points, cell with vacuum, 7 steps) on 16 vCPUs, summing to 18 min.", "r²SCAN+U single point, 12 runs (spin-polarised): from 6 s (26 atoms, 48 k-points) to 2.7 min (130 atoms, 6 k-points, cell with vacuum) on 16 vCPUs, summing to 11 min.", "r²SCAN+U single point with band energies, 4 runs (spin-polarised): from 6 s (26 atoms, 30 k-points, bands at 1 k-point) to 11 min (130 atoms, 6 k-points, bands at 17 k-points, cell with vacuum) on 16 vCPUs (AMD EPYC), summing to 18 min.", "HSE06 single point with band energies (26 atoms, 30 k-points, bands at 6 k-points, spin-polarised): 60 s on 16 vCPUs (AMD EPYC).", "HSE06 single point, 2 runs (52 atoms, 6 k-points, spin-polarised, cell with vacuum): 55 to 63 min each on 16 vCPUs (AMD EPYC).", "HSE06 single point (78 atoms, 4 k-points, spin-polarised, cell with vacuum): 2.4 h on 32 vCPUs (AMD EPYC).", "Together these used 128 vCPU-hours.", "These runs were for 3 cuts of its faces together."]}}